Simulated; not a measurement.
{"formula": "WOF4", "space_group": "P-1", "property": "relaxed structure and ground state", "method": {"name": "PBE", "program": "dft", "in_general": "The crystal is relaxed with density functional theory in a plane-wave PAW code, using PBE, a GGA functional, with spin. DFT starts from a learned potential's guess (PET-MAD or PET-OMat) where that lies near the starting structure, and from the starting structure too where the guess goes far. A few collinear magnetic orders are tried wherever a moment survives, and the relaxation keeps the starting symmetry unless such an order lowers it. All this is at 0 K, for perfectly ordered crystals, without zero-point energy, spin–orbit coupling, a Hubbard U or long-range dispersion forces.", "caveats": ["The real crystal has rings of four W joined through F, with O and F mixed on outer sites. This is an ordered model of it, in P-1."]}, "caution": "Some of these results are doubtful; see the notes after them.", "structure": {"cell": {"a": 5.89, "b": 9.282, "c": 9.355, "alpha": 110.36, "beta": 90.54, "gamma": 90.45}, "sites": [["W", "2i", 0.0202, 0.1833, 0.2838], ["W", "2i", 0.2436, 0.7309, 0.26], ["O", "2i", 0.1277, 0.1599, 0.1108], ["O", "2i", 0.3478, 0.5558, 0.2378], ["F", "2i", 0.0588, 0.3144, 0.7997], ["F", "2i", 0.0898, 0.6186, 0.6604], ["F", "2i", 0.1314, 0.788, 0.4661], ["F", "2i", 0.0907, 0.9847, 0.2973], ["F", "2i", 0.2705, 0.2554, 0.4123], ["F", "2i", 0.2731, 0.8949, 0.7641], ["F", "2i", 0.3062, 0.7459, 0.072], ["F", "2i", 0.5122, 0.1398, 0.653]], "relaxed_in": "PBE", "starting_structure": "a guess, made by exchanging O and F in an entry of the Crystallography Open Database", "before_relaxation": {"space_group": "P-1", "cell": {"a": 5.15, "b": 8.676, "c": 8.676, "alpha": 112.42, "beta": 93, "gamma": 93}, "sites": [["W", "2i", 0, 0.2059, 0.2941], ["W", "2i", 0.2649, 0.7368, 0.2368], ["O", "2i", 0.1081, 0.1684, 0.1078], ["O", "2i", 0.3448, 0.5554, 0.228], ["F", "2i", 0.0782, 0.3331, 0.8331], ["F", "2i", 0.1081, 0.6078, 0.6684], ["F", "2i", 0.1285, 0.7816, 0.4734], ["F", "2i", 0.1285, 0.9734, 0.2816], ["F", "2i", 0.3103, 0.2844, 0.4224], ["F", "2i", 0.3103, 0.9224, 0.7844], ["F", "2i", 0.3448, 0.728, 0.0554], ["F", "2i", 0.4419, 0.1355, 0.6355]]}}, "values": {"volume_Å3_per_atom": 19.98, "density_g_per_cm3": 3.82, "formation_energy_eV_per_atom": -2.608, "band_gap_eV": 4.61, "least_direct_gap_eV": 4.62, "magnetic_order": "none"}, "notes_on_the_results": {"notes": ["Relaxed WOF₄: space group P-1, 24 atoms in the primitive cell, 19.98 Å³ per atom, 3.82 g/cm³", "Neighbours: W1 and W2 have 1 O at 1.69 Å and 5 F (4 at 1.85 to 1.94 and 1 at 2.44 Å) [WOF₅ octahedron, uneven bonds, angles 77 to 103°]. O1 and O2 have 1 W at 1.69 Å. F1, F2, F5, F6, F7 and F8 have 1 W at 1.85 to 1.86 Å. F3 and F4 have 2 W (1 at 1.94 and 1 at 2.44 Å) (165 to 171° apart).", "The strongest bonds, judged by their lengths, form separate W₄O₄F₁₆ groups, and the shortest contact between those is F–F at 3.13 Å.", "DFT ends in this structure both from the starting structure and from a learned potential's guess.", "Formation energy: −2.608 eV per atom, from bcc W (space group Im-3m), O₂ molecules and F₂ molecules.", "Magnetism: no moments survive from a start with parallel spins.", "Band gap (PBE): 4.61 eV, indirect, from the zone-boundary point k = (0.5, 0, 0) to a point near k = (0.24, 0.2, 0.17). The least direct gap is 4.62 eV, at the zone-boundary point k = (0.5, 0, 0). Here k is in the reciprocal axes of the conventional cell."], "on_the_method": {"caveats": ["Its layers, chains or molecules are all but unbound in this functional, so its volume probably depends on where the relaxation stopped."]}}, "run_times": {"this_calculation": ["The learned potential PET-MAD, first guess at the structure, which DFT may not use (24 atoms): 15 s on 4 vCPUs (AMD EPYC).", "PBE single point, 2 runs (24 atoms, 36 k-points, spin-polarised): 12 s each on 16 vCPUs (AMD EPYC).", "PBE relaxation, 6 runs (24 atoms): from 4 s (18 k-points, 2 steps) to 78 s (24 k-points, 11 steps) on 16 vCPUs, summing to 3.2 min.", "PBE single point with band energies, 2 runs (24 atoms, 24 k-points): 8 s (bands at 52 k-points) and 12 s (bands at 108 k-points) on 16 vCPUs (AMD EPYC).", "Together these used 63 vCPU-minutes."]}}